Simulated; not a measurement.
{"formula": "Ca6Te5Se", "space_group": "C2/m", "property": "Seebeck coefficient against doping and temperature", "of": {"carriers": "electrons"}, "method": {"name": "Boltzmann equation at a constant relaxation time, on r²SCAN's bands with spin–orbit coupling and without rVV10", "program": "The DFT code and BoltzTraP2 26.3.1", "known_error": "In our only tests with gaps over 1 eV in r²SCAN, on three oxides and TiCoSb, whose gaps reach 2.2 eV, it fell short of all 14 measured coefficients, typically by a third."}, "notes": ["BoltzTraP2 interpolated the bands from 412 k-points that symmetry leaves distinct, and misses further points near the edges by about 2 meV.", "Each mass is that of one parabolic band with as many electrons and the same conductivity or Seebeck coefficient.", "The values without an axis are for grains of all orientations side by side. In so low a symmetry the axes are the conductivity's principal ones, which are found anew at each doping and temperature.", "While one sign of carrier conducts, the coefficient depends on how the relaxation time changes with energy, and not on its length. The second set of values has scattering in proportion to the density of states, which in doped crystals missed measurements by more, nearly always falling short, and sometimes had the wrong sign.", "The highest power factor is sought among the dopings of 10¹⁷ to 10²¹ per cm³ that give the coefficient the carriers' own sign, and leave the Fermi level within 0.5 eV of the gap.", "Doping only moves the Fermi level in the static crystal's bands, which is crude at 10²¹ per cm³. Phonon drag and polarons are left out, and whether the crystal can be so doped or so heated isn't calculated.", "The remaining notes are on the crystal's structure and ground state.", "The gap in r²SCAN+rVV10 is typically 20 to 30% too narrow, by our tests.", "With spin–orbit coupling a gap in r²SCAN+rVV10 is usually too narrow, so it needn't be nearer the real one than the gap without."], "caution": "Some of these results are doubtful; see the notes after them.", "values": {"net_doping_per_cm3": [1e+18, 1e+19, 1e+20, 1e+21], "seebeck_coefficient_microvolt_per_K": {"300 K": [-489, -294, -120, -27], "600 K": [-578, -381, -192, -54], "900 K": [-630, -432, -238, -81]}, "seebeck_coefficient_with_scattering_by_density_of_states_microvolt_per_K": {"300 K": [-439, -246, -86, -12], "600 K": [-530, -333, -150, -29], "900 K": [-581, -384, -193, -46]}, "seebeck_coefficient_by_axis_microvolt_per_K": {"best conducting": {"300 K": [-489, -294, -120, -30], "600 K": [-579, -382, -194, -60], "900 K": [-633, -435, -243, -86]}, "second": {"300 K": [-490, -294, -120, -23], "600 K": [-580, -383, -194, -49], "900 K": [-630, -432, -238, -75]}, "third": {"300 K": [-489, -294, -120, -27], "600 K": [-575, -378, -188, -55], "900 K": [-625, -427, -234, -82]}}, "conductivity_over_relaxation_time_1e18_per_ohm_m_s": {"300 K": [0.075, 0.75, 7.3, 60], "600 K": [0.072, 0.72, 7.0, 59], "900 K": [0.068, 0.68, 6.7, 58]}, "conductivity_over_relaxation_time_by_axis_1e18_per_ohm_m_s": {"best conducting": {"300 K": [0.075, 0.75, 7.3, 65], "600 K": [0.073, 0.72, 7.1, 64], "900 K": [0.07, 0.7, 6.9, 63]}, "second": {"300 K": [0.075, 0.75, 7.3, 62], "600 K": [0.072, 0.72, 7.1, 60], "900 K": [0.069, 0.69, 6.8, 58]}, "third": {"300 K": [0.074, 0.74, 7.2, 54], "600 K": [0.07, 0.7, 6.9, 53], "900 K": [0.066, 0.66, 6.4, 53]}}, "undoped_seebeck_coefficient_microvolt_per_K": {"900 K": -235}, "undoped_seebeck_coefficient_with_scattering_by_density_of_states_microvolt_per_K": {"900 K": -65}, "undoped_seebeck_coefficient_by_axis_microvolt_per_K": {"best conducting": {"900 K": -243}, "second": {"900 K": -249}, "third": {"900 K": -213}}, "undoped_conductivity_over_relaxation_time_1e18_per_ohm_m_s": {"900 K": 0.00023}, "undoped_conductivity_over_relaxation_time_by_axis_1e18_per_ohm_m_s": {"best conducting": {"900 K": 0.00023}, "second": {"900 K": 0.00023}, "third": {"900 K": 0.00022}}, "undoped_carriers_of_each_sign_per_cm3": {"900 K": 2000000000000000.0}, "fermi_level_above_the_conduction_band_bottom_eV": {"300 K": [-0.08, -0.02, 0.07, 0.35], "600 K": [-0.22, -0.1, 0.04, 0.34], "900 K": [-0.38, -0.2, 0.0, 0.33]}, "conductivity_mass_in_electron_masses": {"300 K": [0.38, 0.38, 0.39, 0.47], "600 K": [0.39, 0.39, 0.4, 0.48], "900 K": [0.41, 0.41, 0.42, 0.49]}, "seebeck_mass_in_electron_masses": {"300 K": [0.97, 0.97, 0.97, 0.89], "600 K": [0.96, 0.97, 0.96, 0.92], "900 K": [0.96, 0.96, 0.96, 0.94]}, "highest_power_factor_over_relaxation_time_1e10_W_per_m_K2_s": {"300 K": 11, "600 K": 28, "900 K": 46}, "doping_at_that_power_factor_per_cm3": {"300 K": 8e+19, "600 K": 2e+20, "900 K": 3e+20}, "seebeck_coefficient_at_that_power_factor_microvolt_per_K": {"300 K": -132, "600 K": -144, "900 K": -148}, "gap_of_these_bands_eV": 1.69}, "structure": {"cell": {"a": 7.69, "b": 13.314, "c": 7.684, "beta": 109.51}, "sites": [["Ca", "4i", 0.2599, 0, 0.7449], ["Ca", "8j", 0.2421, 0.3391, 0.7439], ["Te", "2a", 0, 0, 0], ["Te", "4g", 0, 0.3307, 0], ["Te", "4h", 0, 0.1664, 0.5], ["Se", "2d", 0, 0.5, 0.5]], "relaxed_in": "r²SCAN+rVV10", "starting_structure": "a calculated one from the Alexandria database"}, "ground_state": {"method": "r²SCAN+rVV10", "program": "dft", "energy_above_hull_meV_per_atom": 13, "magnetic_order": "none"}, "notes_on_the_results": {"notes": ["The bands have a gap of 1.69 eV, against a gap of 1.95 eV without spin–orbit coupling.", "Within 0.3 eV of their bottom, the conduction bands have minima at the zone-boundary point k = (0.5, 0.5, −0.5) (2 valleys), at the zone-boundary point k = (0, 1, 0) (one valley) and at a point near k = (0.6, 0, −0.38) (2 valleys, 0.29 eV higher). Here k is in the reciprocal axes of the conventional cell. Valleys with a barrier of under 15 meV between them count as one.", "The undoped values hang on the gap, and the coefficient above all on the assumption that electrons and holes have the same relaxation time. At 900 K they hold only for a perfect crystal, since a real one's defects can outnumber so few carriers. At 900 K the coefficient can be tens of μV/K off, since the sums count no state over 18 kT from the Fermi level. At 300 and 600 K the gap is too wide for the sums to give them."]}, "run_times": {"this_property": ["r²SCAN single point, 2 runs (12 atoms): 12 s (3×3×3 k-mesh) and 30 s (5×5×5 k-mesh) on 4 vCPUs (AMD EPYC).", "r²SCAN single point with band energies (12 atoms, 3×3×3 k-mesh, bands at 73 k-points): 15 s on 16 vCPUs (AMD EPYC).", "r²SCAN single point with band energies, 2 runs (12 atoms, 3×3×3 k-mesh): 19 s (bands at 32 k-points) and 21 s (bands at 30 k-points) on 4 vCPUs (AMD EPYC).", "r²SCAN+SOC single point with band energies, 3 runs (12 atoms, 3×3×3 k-mesh): from 59 s (bands at 39 k-points) to 1.7 min (bands at 225 k-points) on 16 vCPUs, summing to 4.2 min.", "BoltzTraP2, band interpolation and Boltzmann transport (12 atoms, 7 bands, 412 irreducible k-points): 4 s on 4 vCPUs (Intel Xeon).", "BoltzTraP2, band interpolation and search for valleys (12 atoms, 7 bands, 412 irreducible k-points): 3 s on 4 vCPUs (Intel Xeon).", "Together these used 76 vCPU-minutes."]}}